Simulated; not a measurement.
{"material": "amorphous Si₅₆Li₂₉Y₁₅ oxide", "family": "silicate glasses and oxynitrides", "design": {"base": "Si", "second": "Y", "second_percent": 15, "third": "Li", "third_percent": 29, "fourth": null, "fourth_percent": 0, "nitrogen": 0}, "nominal_atomic_percent": {"Li": 11.65, "O": 59.84, "Si": 22.49, "Y": 6.02}, "method": "The learned potential PET-MAD-S 1.6 cooled 6 melts of about 102 atoms (starting temperature 3800 to 4300 K) at 110 to 120 K/ps, with its pressure corrected to DFT's, to 45% of their starting temperature, and then to 300 K in a few ps. r²SCAN+rVV10 then relaxed each glass's atoms and volume at 0 K. Springs kept the hot anions from pairing. So fast a quench leaves more disorder than a real glass has, and the composition may really crystallise or unmix. VASP then calculated the cells in r²SCAN+rVV10 at one k-point, without spin. A cell counts as relaxed if no force is over 0.15 eV/Å. A learned potential proposes how the ions follow a strain or a field, and directions in which it slides are pinned. That can leave one cell's modulus a fifth too high. The moduli are Voigt's averages, an upper bound. Neighbours are counted within 1.32 times the cation's usual distance to its three nearest anions, and their means are over the cations. The mean bond length averages each kind of bond's median. The formation energy is from the elements' crystals and molecules, whose runs had their own cutoff and k-meshes, with no correction. The electrons' responses are plain r²SCAN's. The spectrum is of independent electrons on a finer mesh, with the empty bands raised by HSE06's shift. Tauc's line is fitted where α is 30,000 to 200,000 per cm, and no gap is given where it ends well below the cells' lowest transitions. The index is at 633 nm, from ε∞ in a finite field, with that spectrum's dispersion.", "check_against_measurements": {"summary": "Against measurements on dense films and bulk glasses of oxides and oxynitrides, this method's mean error, and its root-mean-square error in a change, were: density 1% low and 5% (45 cases); Young's modulus 18% low and 21% (29 cases); index 1% high and 3% (34 cases); dielectric constant κ 3% low and 37% (76 cases); Tauc gap 13% low and 23% (31 cases, and 1 with no value). Over amorphous materials of all sorts, they were 1% high and 2% for 50 bond lengths, and 1% high and 13% for 53 coordination numbers. No formation energy or thermal conductivity was compared.", "properties": {"density": {"bar": "met", "least_change_taken_as_resolved": "12%"}, "Young's modulus": {"bar": "missed, with an error in a change of 21% (23% among films), against a bar of 11% and 64% for predicting no change", "least_change_taken_as_resolved": "26%"}, "refractive index": {"bar": "missed, with an error in a change of 4.1% among films, against a bar of 3.5% and 19% for predicting no change", "least_change_taken_as_resolved": "7%"}, "dielectric constant κ": {"bar": "missed, with an error in a change of 37% (45% among films), against a bar of 15% and 90% for predicting no change", "least_change_taken_as_resolved": "57%"}, "Tauc gap": {"bar": "missed, with an error in a change of 23%, against a bar of 9% and 39% for predicting no change", "least_change_taken_as_resolved": "26%"}, "mean bond length": {"bar": "missed, with an error in a change of 2.7% among films, against a bar of 2% and 22% for predicting no change", "least_change_taken_as_resolved": "4%"}, "mean coordination number": {"bar": "missed, with an error in a change of 13% (15% among films), against a bar of 10% and 69% for predicting no change", "least_change_taken_as_resolved": "17%"}}}, "density_g_per_cm3": {"mean": 2.948, "standard_error": 0.03, "cells": 6}, "youngs_modulus_gpa": {"mean": 77.7, "standard_error": 5.162, "cells": 6}, "refractive_index": {"mean": 1.61, "standard_error": 0.002, "cells": 4}, "static_dielectric_constant": {"mean": 7.268, "standard_error": 0.244, "cells": 4}, "tauc_gap_ev": {"mean": 6.571, "standard_error": 0.049, "cells": 4}, "mean_coordination": {"mean": 4.343, "standard_error": 0.018, "cells": 6}, "mean_bond_length_angstrom": {"mean": 1.873, "standard_error": 0.005, "cells": 6}, "formation_energy_ev_per_atom": {"mean": -3.018, "standard_error": 0.007, "cells": 6}, "reuss_lower_bound_on_youngs_modulus_gpa": 67.96, "neighbours": {"Li": {"O": {"number": 3.901, "median_distance_angstrom": 2.0}}, "O": {"Li": {"number": 0.759, "median_distance_angstrom": 2.0}, "Si": {"number": 1.512, "median_distance_angstrom": 1.628}, "Y": {"number": 0.644, "median_distance_angstrom": 2.302}}, "Si": {"O": {"number": 4.029, "median_distance_angstrom": 1.628}}, "Y": {"O": {"number": 6.351, "median_distance_angstrom": 2.302}}}, "spectrum": {"note": "Near and below the gap it includes the defect states that so fast a quench leaves.", "photon_energy_ev": [5.6, 6.1, 6.6, 7.1, 7.6, 8.1, 8.6, 9.1, 9.6], "epsilon_2": [0.001, 0.006, 0.031, 0.113, 0.31, 0.619, 1.055, 1.546, 1.884]}, "notes_on_the_results": {"remarks": ["HSE06's highest filled and lowest empty levels at Γ, which may be a defect's, lie 5.84, 5.83, 6.19, 5.46 eV apart in the cells. It puts the six levels on each side of the gap 1.20 eV further apart, on average, than r²SCAN does.", "Tauc's line is fitted to the cells' mean r²SCAN spectrum of independent electrons, raised by that much, where α is 30,000 to 200,000 cm⁻¹. α first reaches 10,000 cm⁻¹ at 6.75 eV and 100,000 cm⁻¹ at 7.95 eV.", "The cells' own indices are 1.612, 1.613, 1.606, 1.607, and those cells' mean density is 2.901 g/cm³."]}, "run_times": ["melt and quench on the learned potential PET-MAD-S 1.6 (with VASP's single points, to correct its pressure), 6 runs (100 to 102 atoms): 3,587 to 6,540 s each on 4 vCPUs (AMD EPYC, Intel Xeon).", "r²SCAN+rVV10 relaxation in VASP, 6 runs (100 to 102 atoms): 221 to 1,115 s each on 16 vCPUs (AMD EPYC, Intel Xeon).", "r²SCAN response to a field in VASP, 4 runs (102 atoms): 1,320 to 1,539 s each on 16 vCPUs (AMD EPYC, Intel Xeon).", "r²SCAN+rVV10 force constants in VASP, 4 runs (102 atoms): 397 to 721 s each on 16 vCPUs (AMD EPYC, Intel Xeon).", "r²SCAN+rVV10 elastic constants in VASP, 6 runs (100 to 102 atoms): 611 to 1,401 s each on 16 vCPUs (AMD EPYC, Intel Xeon).", "HSE06 levels in VASP, 4 runs (102 atoms): 133 to 190 s each on 16 vCPUs (AMD EPYC).", "r²SCAN optical spectrum in VASP, 4 runs (102 atoms): 588 to 1,184 s each on 16 vCPUs (AMD EPYC, Intel Xeon)."]}